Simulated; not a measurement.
{"formula": "Sm2TmIn3Se6", "space_group": "C2/m", "property": "refractive index and optical absorption", "method": {"name": "r²SCAN+rVV10 by independent particles, moved to HSE06's gap, without excitons, local fields, phonons or spin–orbit coupling", "program": "our DFT code", "known_error": "We have no test with 4f electrons held in the core, and in our tests on 54 other crystals with direct gaps over 1.2 eV, it missed the refractive index measured below the gap by 3% on average."}, "notes": ["The 4f electrons of Sm and Tm are held in the core, so every transition from or to them is missing, and the real crystal can absorb light below these onsets.", "Spin–orbit coupling, which is left out, may lower the onsets.", "The onsets share the error of HSE06's gap. In our tests on six semiconductors with 4f electrons in the core, HSE06's gap was narrower than the measured one, mostly an edge of absorption, by 0.35 eV on average and by up to 0.6.", "Coordinates of k are in the reciprocal axes of the conventional cell.", "The remaining notes are on the crystal's structure and ground state.", "Sm and Tm are calculated as trivalent, with their 4f electrons held in the core, so those moments and levels are left out. Their PAW files are pslibrary's, regenerated with an added f projector that was set by agreement with VASP.", "Sm's empty 4f level may really lie below the conduction band, and narrow the gap. Tm's empty 4f level may really lie below the conduction band, and narrow the gap."], "caution": "Some of these results are doubtful; see the notes after them.", "structure": {"cell": {"a": 7.165, "b": 12.403, "c": 8.031, "beta": 107.27}, "sites": [["Sm", "4g", 0, 0.3334, 0], ["Tm", "2a", 0, 0, 0], ["In", "2d", 0, 0.5, 0.5], ["In", "4h", 0, 0.1682, 0.5], ["Se", "4i", 0.2532, 0, 0.7862], ["Se", "8j", 0.2323, 0.1621, 0.2107]], "relaxed_in": "r²SCAN+rVV10", "starting_structure": "a calculated one from the Alexandria database"}, "values": {"refractive_index_at_long_wavelengths": 2.93, "electronic_permittivity": 8.59, "refractive_index_at_589_nm": 3.43, "refractive_index_at_589_nm_by_polarisation": {"along a": 3.3, "along b": 3.3, "perpendicular to the ab plane": 3.69}, "birefringence_at_long_wavelengths": 0.161, "birefringence_at_589_nm": 0.389, "abbe_number": null, "onset_of_direct_absorption_at_1_per_μm_eV": 2.08, "onset_above_band_gap_eV": 1.01, "onset_of_direct_absorption_at_10_per_μm_eV": 2.81, "direct_absorption_at_589_nm_per_μm": 1.5, "efficiency_of_an_ideal_solar_cell_0.5_μm_thick_by_direct_absorption_percent": 9.0}, "ground_state": {"method": "r²SCAN+rVV10", "program": "our DFT code", "energy_above_hull_meV_per_atom": 60, "magnetic_order_without_4f_moments": "none"}, "notes_on_the_results": {"notes": ["Every transition is moved up by 0.27 eV, which makes the least direct gap 1.61 eV, as in HSE06. The band gap in HSE06 is 1.07 eV, and without phonons nothing is absorbed between the two.", "The transition across r²SCAN+rVV10's least direct gap, at the zone-boundary point k = (0, 0, 0.5), is weak: its Kane energy 2|p|²/m is 0.10 eV, as a mean over polarisations. The first transition at that point whose mean Kane energy is 1 eV or more lies 1.16 eV higher.", "Direct absorption that is under 1 per μm, but can still matter in a thick piece, begins at the least direct gap of 1.61 eV.", "The polarisations' onsets lie close together: their spread, from where one reaches 1 per μm to where all do, is 0.07 eV.", "Up to 9 eV, the mean ε₂, smoothed by 0.1 eV, has peaks of 16 at 3.9 eV, 18 at 4.7 eV and 2.9 at 8.6 eV.", "Light of 589 nm lies above the direct gap, so the index there is the real part of a complex one, which we haven't tested and which can change fast with the wavelength. The mean index rises by 0.3460 from 656 to 486 nm, for an Abbe number of 7.0, which doesn't count, since the crystal absorbs at or near those wavelengths.", "Sunlight (AM1.5G) offers 45.0 mA/cm² above the band gap of 1.07 eV, of which a film 500 nm thick on a mirror, with no reflection at its front, absorbs 13.1 by direct transitions. With only the radiative loss of a perfect absorber with that gap, a film's efficiency would be 9.0%. With so indirect a gap a real film also absorbs with a phonon's help, as silicon does, and could be far more efficient.", "The remaining notes are on the crystal's structure and ground state.", "At its size, the gap in r²SCAN+rVV10 is typically 20 to 40% too narrow, by our tests, and can be under half the real one."]}, "run_times": {"this_property": ["Our DFT code, HSE06 single point with band energies (12 atoms, 48 k-points, bands at 4 k-points): 2.5 min on 16 vCPUs (AMD EPYC).", "Our DFT code, r²SCAN+rVV10 single point with independent-particle optics (12 atoms, 100 k-points, 160 bands, k·p interpolation between the k-points): 45 s on 16 vCPUs (AMD EPYC).", "Our DFT code, r²SCAN+rVV10 single point with independent-particle optics (12 atoms, 100 k-points, 1 k-point for the optics, 34 empty bands): 17 s on 16 vCPUs (AMD EPYC).", "Together these used 56 vCPU-minutes."]}}